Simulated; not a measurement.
{"formula": "SeO2", "space_group": "P2_12_12_1", "property": "band gap under pressure", "method": {"name": "r²SCAN+rVV10, from cells of slightly less and more volume with the shape and atoms relaxed, at 0 K", "program": "dft", "known_error": "In our tests of r²SCAN on nine mostly stiff crystals without moments, the gap's dE/d ln V was on average 1.0 eV from the measured one and its dE/dP 7 meV per GPa, though a soft crystal's error per GPa can be many times that."}, "notes": ["Its molecules, chains or layers are only weakly bound to one another, so the modulus, and any slope per GPa, is rough.", "The remaining notes are on the crystal's structure and ground state.", "The gap in r²SCAN+rVV10 is typically 20 to 30% too narrow, by our tests."], "caution": "Some of these results are doubtful; see the notes after them.", "values": {"gap_slope_with_pressure_meV_per_GPa": 16.1, "gap_slope_with_log_volume_eV": -0.37, "least_direct_gap_slope_with_log_volume_eV": -0.36, "hydrostatic_bulk_modulus_GPa": 23.2}, "structure": {"cell": {"a": 4.285, "b": 4.993, "c": 8.026}, "sites": [["Se", "4a", 0.1718, 0.0676, 0.4024], ["O", "4a", 0.1959, 0.1971, 0.2174], ["O", "4a", 0.2203, 0.6386, 0.0334]], "relaxed_in": "r²SCAN+rVV10", "starting_structure": "a calculated one from the Alexandria database"}, "ground_state": {"method": "r²SCAN+rVV10", "program": "dft", "energy_above_hull_meV_per_atom": 20, "band_gap_eV": 3.81, "magnetic_order": "none"}, "notes_on_the_results": {"notes": ["With 2% less and more volume (steps of 0.02 in ln V), and the shape and atoms relaxed, the pressure changes by +0.50 and −0.43 GPa, which is a bulk modulus of 23.2 GPa. Each 1% of volume changes a by 0.26%, b by 0.61% and c by 0.13%.", "The r²SCAN+rVV10 gap changes by +8 meV when squeezed and by −7 meV when stretched, so dE/d ln V is −0.37 eV and dE/dP is 16.1 meV per GPa.", "The least direct gap changes by +7 meV when squeezed and by −8 meV when stretched, so its dE/d ln V is −0.36 eV and its dE/dP is 15.6 meV per GPa.", "A slope of under 1 eV in the volume is within the method's error, so even its sign is unsure.", "The remaining notes are on the crystal's structure and ground state.", "The crystal lies 20 meV per atom above another structure of this formula, a measured one (COD 9008418) in space group P4_2/mbc."]}, "run_times": {"this_property": ["r²SCAN+rVV10 relaxation in a fixed cell, 6 runs (12 atoms, 224 k-points): from 8 s (1 step) to 28 s (7 steps) on 16 vCPUs (AMD EPYC), summing to 1.8 min.", "r²SCAN+rVV10 single point with band energies, 2 runs (12 atoms, 72 k-points, bands at 63 k-points): 8 s each on 16 vCPUs (AMD EPYC).", "r²SCAN+rVV10 single point with band energies (12 atoms, 48 k-points, bands at 63 k-points): 13 s on 4 vCPUs (AMD EPYC).", "Together these used 33 vCPU-minutes."]}}